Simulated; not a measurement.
{"formula": "GdPtSn", "space_group": "P-62m", "property": "Bader charges", "method": {"name": "r²SCAN, with Bader's analysis of the density", "program": "our DFT code", "known_error": "In our tests on over 100 crystals, our DFT code's and VASP's mean charges of an element differed by 0.01 e in the median, and by about 0.3 e at most, in perchlorates, where our DFT code's match a calculation with all the electrons."}, "notes": ["Sites are numbered by element in the order of the structure's list, and are given only where an element's atoms differ by 0.05 e or more.", "A Bader charge is not an oxidation state: in a salt it's usually smaller, and in an alloy it also counts how the atoms share the space.", "Our own script averages the atoms' charges, and gives any maximum of the density on a bond between two like atoms of a non-metal or metalloid to those atoms.", "Electrons between the atoms, as in an electride, count as an atom's unless the density has a maximum there.", "The values leave out spin–orbit coupling.", "The remaining notes are on the crystal's structure and ground state.", "r²SCAN can choose the wrong magnetic order in a metal."], "caution": "The crystal's structure or ground state is in some doubt; see the notes after the results.", "structure": {"cell": {"a": 7.51, "c": 4.057}, "sites": [["Gd", "3f", 0.4072, 0, 0], ["Pt", "1a", 0, 0, 0], ["Pt", "2d", "1/3", "2/3", 0.5], ["Sn", "3g", 0.7431, 0, 0.5]], "relaxed_in": "r²SCAN", "starting_structure": "a calculated one from the Materials Project"}, "values": {"mean_charges_e": {"Gd": 1.61, "Pt": -1.67, "Sn": 0.06}, "charges_of_unlike_sites_e": {"Pt1": -1.53, "Pt2": -1.73}, "mean_basin_volumes_Å3": {"Gd": 17.3, "Pt": 26.4, "Sn": 22.4}}, "ground_state": {"method": "r²SCAN", "program": "our DFT code", "energy_above_hull_meV_per_atom": 0, "magnetic_order": "ferromagnetic", "kind_of_order_is_decided_in_this_method": false}, "notes_on_the_results": {"notes": ["The remaining notes are on the crystal's structure and ground state.", "The magnetic order is undecided, since the lowest states are too close to rank with confidence."]}, "run_times": {"this_property": ["Our DFT code, r²SCAN single point with Bader charges (9 atoms, 576 k-points, spin-polarised): 6.7 min on 4 vCPUs (AMD EPYC)."]}}